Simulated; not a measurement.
{"formula": "Tl2Ti(IO3)6", "space_group": "R-3", "property": "orbital make-up of the electronic states", "method": {"name": "r²SCAN, with Löwdin's projections of the states", "program": "our DFT code", "known_error": "In our tests on 61 crystals, our DFT code and VASP agreed within 0.05 eV on a centre and 1 point on a share nine times in ten, but another choice of orbitals often changes a share by 10 to 60% of itself, and typically moves a centre by 0.1 eV, or by 0.3 for an early metal's d and 0.7 for a metal's p."}, "notes": ["Our DFT code projects the states on free atoms' orbitals, made orthogonal by Löwdin's method, and our own script averages over energy, so counts and shares are approximate.", "A shell's centre is the mean energy of the middle 80% of its filled states, over all its element's atoms, and its marks are the means around their 10% and 90% points. Its count includes its share of the bonds, so a formally empty shell has one too.", "What a shell has below the lowest energy that is counted, as in the 2s bands of N, O and F, is left out, so its count can be short.", "Energies are from the valence-band top, and states are counted down to −12 eV, or −17 for Tl 6s. A shell may have gaps between its marks, so its centre is a mean and needn't be a level. Weight in a distant band can pull a mark far out, and the centre too.", "The shares of the highest filled and the lowest empty state are means over any states that are degenerate with them. Those within 0.3 eV can differ, since a flatter band nearby can outweigh that state.", "The rest of the states lies in shells that aren't named, such as most elements' outer s, or in no orbital, as between the atoms. Most metals' empty p shells aren't projected on, so their neighbours' counts and shares take in part of that weight.", "These states are calculated without spin–orbit coupling, which would split I 5p and Tl 6p.", "The remaining notes are on the crystal's structure and ground state.", "The gap in r²SCAN is typically 20 to 30% too narrow, by our tests."], "structure": {"cell": {"a": 11.468, "c": 11.441}, "sites": [["Tl", "6c", 0, 0, 0.3317], ["Ti", "3a", 0, 0, 0], ["I", "18f", 0.019, 0.4035, 0.7765], ["O", "18f", 0.0449, 0.5728, 0.361], ["O", "18f", 0.0571, 0.1542, 0.104], ["O", "18f", 0.0626, 0.5402, 0.1221]], "relaxed_in": "r²SCAN", "starting_structure": "a measured one from the Crystallography Open Database"}, "values": {"filled_shells": {"Tl 6s": {"electrons_per_atom": 1.9, "centre_eV": -1.9, "lower_mark_eV": -4.3, "upper_mark_eV": -0.1}, "Tl 6p": {"electrons_per_atom": 0.5, "centre_eV": -2.91, "lower_mark_eV": -5.9, "upper_mark_eV": -1.1}, "Ti 3d": {"electrons_per_atom": 1.9, "centre_eV": -3.7, "lower_mark_eV": -6.8, "upper_mark_eV": -1.4}, "I 5p": {"electrons_per_atom": 2.2, "centre_eV": -5.16, "lower_mark_eV": -7.5, "upper_mark_eV": -2.2}, "O 2p": {"electrons_per_atom": 4.9, "centre_eV": -2.45, "lower_mark_eV": -5.8, "upper_mark_eV": -0.7}}, "shares_within_0.3_eV_of_the_valence_band_top_percent": {"O 2p": 65, "Tl 6s": 25, "I 5p": 3, "Ti 3d": 1, "the rest": 6}, "shares_within_0.3_eV_of_the_conduction_band_bottom_percent": {"Ti 3d": 68, "O 2p": 14, "I 5p": 12, "Tl 6p": 1, "the rest": 5}, "shares_of_the_highest_filled_state_percent": {"O 2p": 59, "Tl 6s": 37, "I 5p": 1, "the rest": 3}, "shares_of_the_lowest_empty_state_percent": {"Ti 3d": 60, "I 5p": 20, "O 2p": 14, "the rest": 7}}, "ground_state": {"method": "r²SCAN", "program": "our DFT code", "energy_above_hull_meV_per_atom": 0, "magnetic_order": "none"}, "run_times": {"this_property": ["Our DFT code, r²SCAN single point with density of states (27 atoms, 4×4×4 k-mesh, 8×8×8 k-mesh for the density of states): 44 s on 16 vCPUs (AMD EPYC)."]}}